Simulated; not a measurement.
{"formula": "CsLaHgTe3", "space_group": "Cmcm", "property": "Bader charges", "method": {"name": "r²SCAN+rVV10, with Bader's analysis of the density", "program": "our DFT code", "known_error": "In our tests on over 100 crystals, our DFT code's and VASP's mean charges of an element differed by 0.01 e in the median, and by about 0.3 e at most, in perchlorates, where our DFT code's match a calculation with all the electrons."}, "notes": ["Sites are numbered by element in the order of the structure's list, and are given only where an element's atoms differ by 0.05 e or more.", "A Bader charge is not an oxidation state: in a salt it's usually smaller, and in an alloy it also counts how the atoms share the space.", "Our own script averages the atoms' charges, and gives any maximum of the density on a bond between two like atoms of a non-metal or metalloid to those atoms.", "The values leave out spin–orbit coupling.", "The remaining notes are on the crystal's structure and ground state.", "The gap in r²SCAN+rVV10 is typically 20 to 30% too narrow, by our tests.", "With spin–orbit coupling a gap in r²SCAN+rVV10 is usually too narrow, so it needn't be nearer the real one than the gap without."], "structure": {"cell": {"a": 4.643, "b": 16.595, "c": 12.112}, "sites": [["Cs", "4c", 0, 0.252, 0.25], ["La", "4a", 0, 0, 0], ["Hg", "4c", 0, 0.5428, 0.25], ["Te", "4c", 0, 0.9339, 0.25], ["Te", "8f", 0, 0.3691, 0.5523]], "relaxed_in": "r²SCAN+rVV10", "starting_structure": "a calculated one from the Open Quantum Materials Database"}, "values": {"mean_charges_e": {"Cs": 0.78, "La": 1.75, "Hg": 0.02, "Te": -0.85}, "charges_of_unlike_sites_e": {"Te1": -0.79, "Te2": -0.88}, "mean_basin_volumes_Å3": {"Cs": 39.4, "La": 23.3, "Hg": 27.6, "Te": 47.7}}, "ground_state": {"method": "r²SCAN+rVV10", "program": "our DFT code", "energy_above_hull_meV_per_atom": 0, "magnetic_order": "none"}, "run_times": {"this_property": ["Our DFT code, r²SCAN+rVV10 single point with Bader charges (12 atoms, 96 k-points): 44 s on 4 vCPUs (Intel Xeon)."]}}